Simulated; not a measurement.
{"title": "On bare CuO(111), one Cu atom takes 1 acac", "sort": "removal by an acid", "process": "A model of a step in thermal atomic layer etching. Materials and reagents are varied systematically, so this pair needn't be a known or workable etch.", "surface": "bare CuO(111). The reacting atom is one of the top Cu atoms, chosen for its low coordination. It starts with 3 O as neighbours.", "notation": "Each energy is that of its equation's right side less the left, so it's negative where energy is released. What isn't in square brackets is a gas. acac is acetylacetonate.", "series": [{"series": "On oxides, a metal atom takes 1 acac", "what_changes": "the surface", "here": "bare CuO(111)"}, {"series": "On bare CuO(111), one Cu atom takes 1 of an anionic ligand", "what_changes": "the ligand", "here": "acac"}, {"series": "On bare CuO(111), one Cu atom takes one acac after another", "what_changes": "their number", "here": 1}], "method": {"slab": "The slab was cut from the crystal, at r²SCAN+rVV10's lattice, as a stoichiometric and nonpolar one whose ending the learned potential PET-MAD chose. Both its sides were relaxed in r²SCAN+rVV10 before its lowest atoms were held. Its ions start in high spin, in an antiferromagnetic order. The searches for lower electronic states keep that order, and no Hubbard U is used. For this record DFT relaxed all but the 32 held atoms of the slab's 128 (Cu₆₄O₆₄), in a periodic cell of 11.49 by 12.90 Å at 111° (1.39 nm²) that is 27.5 Å high.", "dft": "Plane-wave PAW DFT in our DFT code, with a cutoff of 570 eV (around which the plane waves fade out), a 2×2 mesh of k-points shifted from Γ by 0.5 and 0.5 of a step, Gaussian smearing of 0.02 eV and a dipole correction. Each gas is one molecule in a box, at the same cutoff. Structures were converged on r²SCAN+rVV10's own forces, to 0.03 eV/Å unless a doubt says otherwise, by our optimiser, in which a learned potential only chooses the next point. Each energy is then a single point with a search for lower electronic states, magnetic ones included. The values in HSE06-D3(BJ), rev-vdW-DF2 and RPBE are such single points on r²SCAN+rVV10's structures, and not those methods' own minima or saddles. RPBE has no dispersion term, so can put a state that dispersion binds, as it does a large adsorbed molecule, far too high.", "search": "Each changed surface was searched with the potential PET-MAD-S 1.6, learned from r²SCAN without spin, with D3(BJ) added, in 432 relaxations from random starts, short hot dynamics, ligands placed anew, hops of anions and hops of protons. The lowest forms were then annealed and ranked again by a second learned potential, for further starts. Only forms in which every ligand is whole and bonded to the reacting atom, and no other metal atom has moved by over 1.6 Å, were counted. Those counts include a deeper search, from new starts and with more moves of anions, for the surface with 1 acac on its Cu atom and 1 H on its O atoms. Molecules' shapes and spins were searched with the learned potential OrbMol-v2. DFT relaxed the lowest one or few of each, and its own lowest is given. A lower form may exist."}, "known_errors": ["This sort missed our check against whether acetylacetone etches oxide powders continuously, a little or not at all, which tests only an order. Over 9 cases, the energy of an atom's whole removal from one flat face in r²SCAN+rVV10 put 7 of 20 like pairs (35%) in the measured order, where the mark was 75% and chance gives 50%. So these energies alone don't tell which oxides an acid etches. No other acid was tested. Split afterwards, 4 of 6 pairs of one valence were right, but only 3 of the other 14. The likely reason is that these energies lack the entropy of the gas that is used up, and so favour a metal that takes more ligands.", "A search with twice the effort and another seed led DFT to a form of one of the changed surfaces over 0.1 eV lower in 11 of 46 repeated cases (by up to 1.33 eV). Those repeats were made without any deeper search. On halides, slabs with 1.5 to 2.1 times the atoms changed 12 cases' energies by 0.076 eV on average (2.1% of their mean size), and by at most 0.22. VASP, on the same structures and where it found the same total moments, changed 26 cases' energies by 0.035 eV on average (1.3% of their mean size), and by at most 0.18. A finer k-mesh changed 24 cases' energies by 0.007 eV on average (0.2% of their mean size), and by at most 0.08.", "With two or more ligands on the atom, one search alone can miss a far lower form. ", "Molecules and crystals passed our check of the changes between like cases, against measured or tabulated enthalpies, which include the vibrations that these energies lack. r²SCAN+rVV10's mean errors, with their shares of the enthalpies' mean size, were 0.17 eV (5%) for 19 sublimations of halides, 0.10 eV (9%) for 13 gaseous dimers and adducts, 0.31 eV (33%) for 9 gas reactions that each exchange two to four F for Cl (half of it from InF₃ alone) and 0.33 eV (35%) for 4 reactions that form gaseous acetylacetonates. In the first two groups its values mostly lie above the enthalpies. On r²SCAN+rVV10's structures the four shares were 4, 8, 50 and 52% in HSE06-D3(BJ); 11, 10, 39 and 46% in rev-vdW-DF2; 43, 42, 41 and 53% in RPBE; 4, 5, 35 and 24% in ωB97M-V.", "Energies are electronic ones, extrapolated to no smearing, with no zero-point, thermal or entropy terms and no spin–orbit coupling. They hold for this slab and coverage, and the slab's size wasn't varied for this case.", "These are differences between minima. No barrier was calculated, nor any decomposition of the ligands, and each gas is the one written molecule, though some would condense or form larger ones."], "doubts": ["r²SCAN+rVV10 makes CuO's cell 10% shorter along a and 14% longer along b than measured (Crystallography Open Database, 7212242), and the slab has that lattice."], "values": [{"quantity": "energy to take up the last ligand from its acid", "definition": "[the starting surface] + Hacac → [the surface with 1 acac on its Cu atom and 1 H on its O atoms]", "eV": {"r²SCAN+rVV10": -2.32, "HSE06-D3(BJ)": -2.34, "rev-vdW-DF2": -1.38, "RPBE": -0.06}, "agreement": "The 3 methods with dispersion agree on the sign, and span 0.96 eV, or 41% of r²SCAN+rVV10's value. RPBE, without dispersion, has the same sign as r²SCAN+rVV10."}], "notes": ["In RPBE and rev-vdW-DF2 a slab has next to no gap where r²SCAN+rVV10 gives it one, so those values are less sure.", "rev-vdW-DF2's values are less sure, since the program warned of the starting surface and the surface with 1 acac on its Cu atom and 1 H on its O atoms (changed order, unconfirmed state, lower energy magnetic state).", "In rev-vdW-DF2 the atoms' moments differ much from r²SCAN+rVV10's in the starting surface and the surface with 1 acac on its Cu atom and 1 H on its O atoms.", "RPBE's values are less sure, since the program warned of the starting surface and the surface with 1 acac on its Cu atom and 1 H on its O atoms (changed order, lower energy magnetic state, unconfirmed state).", "In RPBE the atoms' moments differ much from r²SCAN+rVV10's in the starting surface and the surface with 1 acac on its Cu atom and 1 H on its O atoms."], "states": {"about": "All of these are r²SCAN+rVV10's, unless a key names another method. An atom's number is its place in the cell, and a bonded neighbour is any atom within about 1.3 times the sum of the covalent radii. Atoms' moments are Hirshfeld's. A slab's gap and edges are those of the whole thin slab at its k-points, surface states and underside included, so they aren't the material's own. Those points omit Γ, so they can overstate even the slab's gap, and serve only to compare states. The dipole is the whole cell's, and is positive where its positive end is on top. Numbers differ from state to state. Positions are those of the reacting atom, its ligands and their bonded neighbours, or of the atoms around a vacancy, with the vacuum along +z.", "each": [{"state": "the starting surface", "formula": "Cu₆₄O₆₄", "bonded_neighbours_Å": {"Cu60": "O120 1.81, O112 1.90, O100 1.93"}, "bonds_that_tie_it_to_the_surface_Å": {"Cu60": [1.81, 1.9, 1.93]}, "bader_charges_e": {"Cu60": 0.99}, "moments_muB": {"cell": 0.0, "Cu60": 0.51, "sizes on the other Cu": "0.51 to 0.57"}, "gap_eV": {"r²SCAN+rVV10": 0.4, "HSE06-D3(BJ)": 2.13}, "band_edges_from_the_vacuum_eV": {"r²SCAN+rVV10": {"highest_filled": -5.41, "lowest_empty": -5.01}, "HSE06-D3(BJ)": {"highest_filled": -6.24, "lowest_empty": -4.11}}, "dipole_e_Å": 0.0, "positions_Å": "Cu60 -0.82 9.62 13.59; O100 -0.86 9.41 11.67; O112 -0.52 11.47 13.26; O120 -1.07 7.91 14.11"}, {"state": "the surface with 1 acac on its Cu atom and 1 H on its O atoms", "formula": "Cu₆₄C₅H₈O₆₆", "other_starts_relaxed_by_dft_lie_higher_by_eV": [0.0, 0.05, 0.12], "bonded_neighbours_Å": {"Cu60": "O112 1.92, O100 1.93, O120 2.00, O130 2.04, O136 2.22", "H129": "O120 0.97"}, "bonds_that_tie_it_to_the_surface_Å": {"Cu60": [1.92, 1.93, 2.0]}, "ligands'_bonds_to_metal_atoms_Å": ["acac: O130–Cu60 2.04, O130–Cu62 2.14, O136–Cu45 2.03, O136–Cu60 2.22"], "rise_from_its_starting_place_Å": 0.08, "bader_charges_e": {"Cu60": 1.15, "O130": -1.22, "O136": -1.22, "sum over the ligands": -0.66}, "moments_muB": {"cell": 0.0, "Cu60": 0.58, "sizes on the other Cu": "0.49 to 0.57"}, "gap_eV": {"r²SCAN+rVV10": 0.37, "HSE06-D3(BJ)": 2.05}, "band_edges_from_the_vacuum_eV": {"r²SCAN+rVV10": {"highest_filled": -4.6, "lowest_empty": -4.23}, "HSE06-D3(BJ)": {"highest_filled": -5.49, "lowest_empty": -3.44}}, "dipole_e_Å": 0.62, "positions_Å": "Cu45 -3.50 9.65 13.69; Cu60 -0.69 9.77 13.67; Cu62 2.00 9.64 13.71; O100 -0.84 9.41 11.79; O112 -0.48 11.61 13.15; O120 -0.97 7.86 14.20; H129 -1.02 7.99 15.15; O130 0.57 10.04 15.26; C131 0.39 10.93 16.17; C132 1.62 11.54 16.76; C133 -0.88 11.34 16.62; C134 -2.12 10.91 16.13; C135 -3.37 11.54 16.66; O136 -2.24 9.99 15.25; H137 2.41 10.80 16.82; H138 1.43 11.97 17.75; H139 1.96 12.35 16.11; H140 -0.89 12.10 17.38; H141 -3.28 11.79 17.72; H142 -4.22 10.89 16.50; H143 -3.54 12.49 16.13"}, {"state": "Hacac", "formula": "C₅H₈O₂", "bonded_neighbours_Å": {"H1": "O8 1.03"}, "bader_charges_e": {"H1": 0.65, "O8": -1.2}}]}, "run_times": ["r²SCAN+rVV10 relaxation in our DFT code, with the learned potential PET-MAD choosing the steps, 5 runs (128 to 143 atoms): 198 to 891 s each on 32 vCPUs (AMD EPYC).", "r²SCAN+rVV10 single point in our DFT code, with a search for lower electronic states, 5 runs (128 to 143 atoms): 399 to 517 s each on 32 vCPUs (AMD EPYC).", "search for low forms with the learned potential PET-MAD and D3(BJ), 4 runs (129 to 143 atoms): 1,378 to 4,070 s each on 16 vCPUs (AMD EPYC, Intel Xeon).", "search for low forms with the learned potential PET-MAD and D3(BJ) (128 atoms): 2,122 s on 32 vCPUs (AMD EPYC).", "rev-vdW-DF2 single point in our DFT code, with a search for lower electronic states, 2 runs (128 to 143 atoms): 1,757 to 2,779 s each on 32 vCPUs (AMD EPYC).", "RPBE single point in our DFT code, with a search for lower electronic states, 2 runs (128 to 143 atoms): 2,203 to 2,370 s each on 32 vCPUs (AMD EPYC).", "HSE06-D3(BJ) single point in our DFT code, with a search for lower electronic states (128 atoms): 51 s on one H100.", "anneals by molecular dynamics, and relaxations with a learned potential, and not DFT (143 atoms): 115 s on one shared H100.", "HSE06-D3(BJ) single point in our DFT code, with a search for lower electronic states (143 atoms): 46 s on one H200.", "search for a molecule's low forms with the learned potential OrbMol-v2 (15 atoms): 105 s on 8 vCPUs (AMD EPYC).", "r²SCAN+rVV10 relaxation of a molecule in our DFT code, with the learned potential OrbMol-v2 choosing the steps (15 atoms): 28 s on 16 vCPUs (AMD EPYC).", "r²SCAN+rVV10 single point of a molecule in our DFT code, with a search for lower electronic states (15 atoms): 48 s on 8 vCPUs (AMD EPYC).", "rev-vdW-DF2 single point of a molecule in our DFT code, with a search for lower electronic states (15 atoms): 30 s on 8 vCPUs (AMD EPYC).", "RPBE single point of a molecule in our DFT code, with a search for lower electronic states (15 atoms): 18 s on 8 vCPUs (AMD EPYC).", "HSE06-D3(BJ) single point of a molecule in our DFT code, with a search for lower electronic states (15 atoms): 13 s on one H200.", "ωB97M-V single point of a molecule in our DFT code, with a search for lower electronic states (15 atoms): 21 s on one H200."]}